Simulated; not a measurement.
{"formula": "Bi2Te3", "space_group": "R-3m", "property": "a dopant's or impurity's charge states, levels and formation energy", "of": {"defect": "Pb on Bi's site"}, "series": ["Guests on Bi's site in Bi2Te3 (R-3m)", "Pb on Bi's site in different crystals"], "results": {"r²SCAN+rVV10": {"method": {"name": "r²SCAN+rVV10 supercell at one k-point, searched from several starting structures in PBEsol, corrected for its size, and set against HSE06's band edges, with the energies of the states that are stable or nearly so from a larger supercell of 95 atoms at four k-points", "program": "VASP 6.6.1 for the supercells and the alignment of the band edges, and our DFT code for the host's permittivities, gap in HSE06 and competing phases, with our own scripts for the search, the relaxations and the size correction", "known_error": "As it's run here, 23 levels of single acceptors were 0.20 eV from measured ones on average, or 48% of their mean depth, and mostly too deep. It gave no value for 1 more, which may be the harder ones. For impurities of all sorts it missed our pass mark in Ge, since it lacked over a fifth of the levels and it often mistook the change from one guest to another: 29 levels were 24% of the gap off on average, and mostly too high. The tests of the method as it's run here weren't blind: the calculation, and our rules for which values count, were refined after results on those cases had been seen, though nothing was fitted to them. With earlier builds and no larger supercell, a blind test missed our pass mark on 15 acceptors, whose depths were 0.20 eV from measured ones on average (75% of the mean depth), and mostly too large. Formation energies were checked only for 8 interstitial 3d metals in Si, and were 0.43 eV (16%) from measured ones on average, and mostly too low.", "formation_energies": "They are VASP's, all raised by 0.01 eV, which is our DFT code's difference from it on single points at a charge of −1, each with its own elements. That is because VASP's PAW files here are lighter."}, "values": {"host_band_gap_in_HSE06_eV": 0.84, "stable_charges": [0, -1], "transition_levels": [{"charges": "0/-1", "rests_on": "a hydrogen-like model with r²SCAN's band mass", "above_valence_band_eV": 0.0, "below_conduction_band_eV": 0.84, "kind": "shallow acceptor"}], "formation_energy_with_fermi_level_at_valence_band_top_eV": {"0": 0.53, "-1": 0.53}, "formation_energy_with_fermi_level_in_mid_gap_eV": 0.11, "growth_for_these_energies": {"favours_the_defect": "most", "chemical_potentials_from_elements_at_0_K_eV": {"Pb": -0.97, "Bi": -0.67}, "in_equilibrium_with": ["elemental Te", "solid PbTe from the Materials Project"]}}, "bader_charges": {"method": "Bader's partition of r²SCAN+rVV10's density in our DFT code, on VASP's structures and spins, in units of e. They are usually much smaller than formal charges.", "by_the_cell's_charge": {"−1": {"guest": 0.67, "atom_that_it_replaces": 0.74, "nearest_neighbours": [{"element": "Te", "count": 6, "mean_charge": -0.57, "in_the_perfect_crystal": -0.54}]}}}, "second_code": {"method": "Our DFT code repeated the stable states in r²SCAN+rVV10 as single points on VASP's structures and spins, with its own PAW files and its own energies of the elements. It then searched each for a lower electronic state, with the spin free and the atoms held. The structures, the band edges, any change in a larger supercell and any hydrogen-like estimate are taken from the first calculation, so those aren't checked.", "formation_energy_from_the_elements_in_mid_gap": {"VASP_eV": -0.21, "dft_eV": -0.19, "difference_as_percent": 6.8}, "search_by_charge": {"−1": "It found no state more than 0.05 eV lower."}}}, "HSE06": {"method": {"name": "HSE06 supercell at one k-point, with the atoms relaxed from where r²SCAN+rVV10 left them after a search in PBEsol, and corrected for its size, with r²SCAN+rVV10's changes of energy in a larger supercell of 95 atoms at four k-points", "program": "Our DFT code, after the semilocal runs in VASP 6.6.1, with our own scripts for the search, the relaxations and the size correction", "known_error": "As it's run here, 22 levels of single acceptors were 0.12 eV from measured ones on average, or 29% of their mean depth. It gave no value for 2 more, which may be the harder ones. For impurities of all sorts it missed our pass mark in Ge, since it lacked over a fifth of the levels and it often mistook the change from one guest to another: 30 levels were 24% of the gap off on average, and mostly too high. The tests of the method as it's run here weren't blind: the calculation, and our rules for which values count, were refined after results on those cases had been seen, though nothing was fitted to them."}, "values": {"host_band_gap_eV": 0.86, "stable_charges": [0, -1], "transition_levels": [{"charges": "0/-1", "rests_on": "a hydrogen-like model with r²SCAN's band mass", "above_valence_band_eV": 0.0, "below_conduction_band_eV": 0.86, "kind": "shallow acceptor"}]}}, "DD-RSH-CAM": {"method": {"name": "DD-RSH-CAM supercell at one k-point, with the atoms relaxed from where r²SCAN+rVV10 left them after a search in PBEsol, and corrected for its size, with r²SCAN+rVV10's changes of energy in a larger supercell of 95 atoms at four k-points", "program": "Our DFT code, after the semilocal runs in VASP 6.6.1, with our own scripts for the search, the relaxations and the size correction", "known_error": "As it's run here, 20 levels of single acceptors were 0.53 eV from measured ones on average, or 122% of their mean depth, and mostly too deep. We count that as a miss. It gave no value for 4 more, which may be the harder ones. For impurities of all sorts it missed our pass mark in Ge, since it lacked over a fifth of the levels and it often mistook the change from one guest to another: 30 levels were 23% of the gap off on average, and mostly too high. The tests of the method as it's run here weren't blind: the calculation, and our rules for which values count, were refined after results on those cases had been seen, though nothing was fitted to them."}, "values": {"host_band_gap_eV": 0.7, "stable_charges": [0, -1], "transition_levels": [{"charges": "0/-1", "rests_on": "a hydrogen-like model with r²SCAN's band mass", "above_valence_band_eV": 0.0, "below_conduction_band_eV": 0.7, "kind": "shallow acceptor"}]}}}, "agreement": "The functionals r²SCAN+rVV10, HSE06 and DD-RSH-CAM agree that this defect can turn negative (an acceptor level), and that it is stable at a charge of 0 and −1. A level counts here however deep it is, and needn't dope the crystal. The one level that can be compared is (0/−1): r²SCAN+rVV10, HSE06 and DD-RSH-CAM make it shallow by the same hydrogen-like model, and differ by under 1% of the gap. These results aren't independent: the hybrids start from r²SCAN+rVV10's structures and spins, or from each other's, and try no other charge, and r²SCAN+rVV10 takes HSE06's band edges.", "formation_energy_from_the_elements_in_mid_gap": {"about": "The guest comes from its element at 0 K, and any atom that it replaces returns to its own, so no compound limits their chemical potentials. The Fermi level is in the middle of HSE06's gap, and each method has its own lowest charge there. The elements have r²SCAN's structures and magnetic orders in each method, but for weak moments and moves worth under 0.05 eV, and any change that r²SCAN found in a larger supercell is added in each. Unless it's noted otherwise, the r²SCAN and rev-vdW-DF2 values are VASP's, shifted by our DFT code's difference from it on single points in r²SCAN. The HSE06 value comes from the same code and supercells as its levels, with no dispersion forces. The rev-vdW-DF2 value comes from single points in VASP on r²SCAN's structures and spins, at each charge within 0.5 eV of the lowest in r²SCAN. HSE06's and rev-vdW-DF2's formation energies haven't been checked against measurements.", "r²SCAN+rVV10": {"program": "VASP, shifted towards our DFT code", "charge": -1, "energy_eV": -0.19}, "HSE06": {"program": "our DFT code", "charge": -1, "energy_eV": -0.18, "by_charge_with_fermi_level_at_valence_band_top_eV": {"−1": 0.25}}, "rev-vdW-DF2": {"program": "VASP, shifted towards our DFT code", "charge": -1, "energy_eV": -0.07}, "agreement": {"on_the_sign": "too near zero to tell", "spread_eV": 0.12, "spread_as_percent_of_the_mean_size": 82}}, "explaining_quantities": {"about": "These are for the first supercell, and the charges that came out stable, except those whose energy is only an estimate. Each functional relaxes from the last one's structure, and stops once it's predicted to gain under 8 meV more (16 in r²SCAN, after its first step), so distances may be a few hundredths of an Å off its own minimum, or still the last one's. One k-point can split bonds that should be equal, by as much as 6% for a soft centre in a narrow gap, and so a splitting of that size doesn't show a real distortion. A guest's move off its site may be false too. Orbitals are Kohn–Sham ones at the supercell's one k-point, which misses the band edges, and count from that functional's own valence-band top with no correction for the cell's charge, so they aren't transition levels. The nearest atoms needn't all be bonded.", "host_band_edges_on_r²SCAN+rVV10's_structure_with_the_mean_potentials_aligned": {"r²SCAN+rVV10": {"valence_band_top_eV": 0.0, "conduction_band_bottom_eV": 0.66}, "HSE06": {"valence_band_top_eV": -0.18, "conduction_band_bottom_eV": 0.66}}, "host_static_permittivity_in_r²SCAN_principal_values": [23.5, 102.9, 102.9], "r²SCAN+rVV10": {"moments_and_shares": "within VASP's atomic spheres", "nearest_atoms_of_the_replaced_atom_Å": {"Te": [3.05, 3.08, 3.11, 3.25, 3.27, 3.28]}, "by_charge": {"-1": {"no_atom_moved_in_this_functional": true, "nearest_atoms_Å": {"Te": [3.13, 3.14, 3.15, 3.31, 3.31, 3.32]}, "guest_off_its_site_Å": 0.02, "largest_move_of_a_host_atom_Å": 0.09, "the_cell's_moment_μB": 0, "highest_filled_orbital": {"eV": -0.24, "percent_on_the_guest": 5}, "lowest_empty_orbital": {"eV": 1.19, "percent_on_the_guest": 0}}}}, "HSE06": {"moments_and_shares": "Hirshfeld's and Voronoi's, in our DFT code", "nearest_atoms_of_the_replaced_atom_Å": {"Te": [3.05, 3.07, 3.09, 3.25, 3.27, 3.27]}, "by_charge": {"-1": {"nearest_atoms_Å": {"Te": [3.15, 3.15, 3.16, 3.31, 3.32, 3.33]}, "guest_off_its_site_Å": 0.02, "largest_move_of_a_host_atom_Å": 0.11, "the_cell's_moment_μB": 0, "highest_filled_orbital": {"eV": -0.23, "percent_on_the_guest": 4}, "lowest_empty_orbital": {"eV": 1.47, "percent_on_the_guest": 1}}}}, "DD-RSH-CAM": {"moments_and_shares": "Hirshfeld's and Voronoi's, in our DFT code", "nearest_atoms_of_the_replaced_atom_Å": {"Te": [3.05, 3.08, 3.11, 3.25, 3.27, 3.28]}, "by_charge": {"-1": {"no_atom_moved_in_this_functional": true, "nearest_atoms_Å": {"Te": [3.13, 3.14, 3.15, 3.31, 3.31, 3.32]}, "guest_off_its_site_Å": 0.02, "largest_move_of_a_host_atom_Å": 0.09, "the_cell's_moment_μB": 0, "highest_filled_orbital": {"eV": -0.25, "percent_on_the_guest": 4}, "lowest_empty_orbital": {"eV": 1.29, "percent_on_the_guest": 1}}}}}, "structure": {"host": {"relaxed_in": "r²SCAN+rVV10", "relaxed_by": "our DFT code", "cell": {"a": 4.395, "c": 31.38}, "sites": [["Bi", "6c", 0, 0, 0.3984], ["Te", "3a", 0, 0, 0], ["Te", "6c", 0, 0, 0.2137]], "starting_structure": "a measured one from the Crystallography Open Database"}, "defect_in_r²SCAN+rVV10": {"supercell_vectors_Å": [[-10.987, 3.806, 0.0], [-2.197, 6.344, -10.46], [-2.197, -8.881, -10.46]], "the_16_nearest_atoms_from_the_guest_by_charge_Å": {"-1": [["Te", -0.03, 2.56, 1.79], ["Te", 2.22, -1.34, 1.76], ["Te", -2.25, -1.33, 1.75], ["Te", 0.01, -2.55, -2.11], ["Te", 2.21, 1.3, -2.09], ["Te", -2.22, 1.31, -2.1], ["Bi", 2.16, 3.78, 0.02], ["Bi", -2.18, 3.78, 0.01], ["Bi", -2.2, -3.78, -0.01], ["Bi", 4.38, -0.03, 0.01], ["Bi", -4.38, -0.03, 0.0], ["Bi", 2.2, -3.79, 0.0], ["Bi", -2.18, -1.23, -4.12], ["Bi", 2.22, -1.22, -4.13], ["Bi", 0.01, 2.57, -4.13], ["Te", 0.03, -2.47, 4.57]]}}}, "notes": {"on all the methods": ["Charges from +3 to −1 were calculated, in a supercell of 50 atoms whose images lie 11.6 Å apart. There, at one mean-value k-point, away from Γ, VASP relaxed 45 defect structures with PBEsol, and then, with r²SCAN+rVV10, the best at each charge that the defect held. A relaxation stops, often at its first step in the second functional, once it is predicted to gain under 4 meV more in the first or 8 meV in the second (16 after its first step), and that gain is counted. One that runs out of steps may have up to 50 meV left. The size correction (after Kumagai and Oba) uses a static permittivity of 23 to 103 by axis. Of the structures in PBEsol, 4 began from random distortions, at a charge of −1. Where PBEsol left other forms near the best there, the lowest few were relaxed in r²SCAN+rVV10 too. That stage found no clearly lower state that is counted.", "Spin–orbit coupling is left out, and could move a level in the 6p shell of Pb by half an eV or more, though hardly one in its 6s shell.", "Only the nearest neighbours are listed, so longer bonds may be left out.", "Every value leaves out spin–orbit coupling, which in r²SCAN+rVV10 narrows the host's gap by 0.60 eV (88%).", "The host was relaxed with its symmetry kept. On a coarser k-mesh that both codes took, VASP's gap with the supercell's PAW files differs from our DFT code's in HSE06 by −0.060 eV (−7.1%), and in DD-RSH-CAM by −0.023 eV (−3.4%). The conduction-band bottom is set by our DFT code's gap, so depths below it from VASP's cells would change by as much against VASP's own.", "DD-RSH-CAM's share of exact exchange comes from the electronic permittivity in r²SCAN, and wasn't made self-consistent. Fitted to the screening in the random-phase approximation on r²SCAN's bands, its inverse range is 1.16 Å⁻¹.", "Spin–orbit coupling closes the host's gap in r²SCAN, or nearly does, and may invert its bands, so that gap's change may understate how far the edges move.", "The search can still miss a lower structure. In 91 settled defects of a random sample, twelve further random starting structures at each charge that they held lowered the least energy at some Fermi level by over 0.1 eV in 11, in r²SCAN's first supercell. The median of those falls was 0.4 eV (17% of the gap), and the largest 1.9 eV. Counting unstable charges too, 27 of 424 states fell by over 0.1 eV. This record's values include no such further random structures.", "To scale any error here, 0.1 eV is 12% of this crystal's gap in HSE06. The tests and other runs of ours that the methods' notes cite mostly used earlier builds of the programs."], "on r²SCAN+rVV10": ["Aligned by the mean electrostatic potential, HSE06's valence-band top lies 0.18 eV below r²SCAN+rVV10's, and its conduction-band bottom level with r²SCAN+rVV10's, whose gap is 0.66 eV with the supercell's settings. Unless it is said below, a deep level stays put while those edges move, so its depth changes by that edge's shift.", "With r²SCAN+rVV10, VASP also relaxed the states that are stable or nearly so in a larger supercell, of 95 atoms whose images lie 15.2 Å apart, and corrected them likewise. That changed their energies by 0.00 eV at −1. In that cell they and the perfect crystal were last relaxed with four k-points in place of one, which by itself changed their energies by up to 0.02 eV. The results include those changes, while the structures are the first cell's. Any other charge takes the change of the nearest one that was repeated. Counting from the valence-band top, the first cell alone gave (0/−1) shallow, under 0.01 eV from the valence-band top by a hydrogen-like model.", "The level (0/−1) is shallow: no deeper state of its hole was found by a search that began in PBEsol, and a hydrogen-like model with a calculated band mass of 0.22 free-electron masses binds it by under 0.01 eV.", "At a charge of −1, it has 6 Te at 3.13 to 3.32 Å, where Bi had 6 Te at 3.06 to 3.26 Å.", "With the Fermi level at the valence-band top, the formation energy is 1.79 eV at a charge of +3, 1.65 eV at +2 and 1.43 eV at +1. By these runs those charges are never stable, and in a larger cell the defect may not keep them.", "With the Fermi level less than 0.31 eV below the conduction-band bottom its energy is below zero, so it would form until it had pushed the Fermi level back.", "The chemical potentials rest on energies at 0 K in r²SCAN+rVV10, by our DFT code, of the elements, the host and any competing phases, each relaxed within its symmetry and searched for lower magnetic states in small cells. Those phases were picked from lists of known and predicted crystals by earlier calculations and learned potentials' estimates, so one may have been missed. Unmeasured cells that seem to be only the host with a little of the guest weren't counted."], "on HSE06": ["Our DFT code then relaxed the perfect cell and five of the defect's structures in HSE06, on the same lattice but without dispersion forces. The perfect cell's atoms moved by up to 0.03 Å, which gained 0.03 eV, and the defect's structures were given the same moves beforehand. The valence-band top and the gap of 0.86 eV are HSE06's by our DFT code for the crystal's own cell, whose atoms were relaxed likewise, but on a k-mesh and with its symmetry kept. That widened the gap by 0.02 eV.", "At each structure's end our DFT code searched for a lower electronic state, with the net spin free. The atoms were held in that search, so it can miss a state that is lower only once they have moved. For the states that count it found none more than 0.03 eV lower.", "With r²SCAN+rVV10, VASP also relaxed the states that are stable or nearly so in a larger supercell, of 95 atoms whose images lie 15.2 Å apart, and corrected them likewise. That changed their energies by 0.00 eV at −1. In that cell they and the perfect crystal were last relaxed with four k-points in place of one, which by itself changed their energies by up to 0.02 eV. HSE06 wasn't run in that cell, and its energies at those charges are given the same changes. Any other charge takes the change of the nearest one that was repeated.", "As the Fermi level rises through the gap, the defect's charge goes from 0 to −1. (0/−1) is shallow: no deeper state of its hole was found, and a hydrogen-like model with a calculated band mass of 0.22 free-electron masses binds it by under 0.01 eV. No positive state was found to be stable in the gap (though the crossing (+3/−1) lies only 0.14 eV inside the valence band).", "Counting from the valence-band top, the study from r²SCAN+rVV10's energies, in HSE06's gap of 0.84 eV on r²SCAN's structure, has (0/−1) shallow, under 0.01 eV from the valence-band top by a hydrogen-like model.", "At a charge of −1, it has 6 Te at 3.15 to 3.33 Å, where Bi had 6 Te at 3.05 to 3.25 Å.", "At a charge of +3 it can rearrange, but the best such structure that was found misses being stable by 0.57 eV where it comes nearest: it has 6 Te at 2.97 to 3.35 Å, where Bi had 6 Te at 3.05 to 3.25 Å, and lies 0.5 Å off the site, and one Te atom has moved 1.6 Å off its site, and two Te have formed a bond of 2.73 Å.", "The defect's own relaxation in HSE06 gained 0.08 eV at +3, 0.04 eV at +2, 0.04 eV at +1, 0.00 eV at 0 and 0.01 eV at −1.", "A shallow level's depth isn't the hybrid's own, since the model takes the mass and permittivity that the study in r²SCAN used."], "on DD-RSH-CAM": ["Our DFT code then relaxed the perfect cell and five of the defect's structures in DD-RSH-CAM, on the same lattice but without dispersion forces. The perfect cell's atoms hardly moved. The valence-band top and the gap of 0.70 eV are DD-RSH-CAM's by our DFT code for the crystal's own cell, whose atoms were relaxed likewise, but on a k-mesh and with its symmetry kept. That hardly changed the gap. DD-RSH-CAM's share of exact exchange falls from 100% at short range to 4% at long range, which is the inverse of the crystal's electronic permittivity, and is half way between at 0.4 Å.", "At each structure's end our DFT code searched for a lower electronic state, with the net spin free. The atoms were held in that search, so it can miss a state that is lower only once they have moved. For the states that count it found none more than 0.03 eV lower.", "With r²SCAN+rVV10, VASP also relaxed the states that are stable or nearly so in a larger supercell, of 95 atoms whose images lie 15.2 Å apart, and corrected them likewise. That changed their energies by 0.00 eV at −1. In that cell they and the perfect crystal were last relaxed with four k-points in place of one, which by itself changed their energies by up to 0.02 eV. DD-RSH-CAM wasn't run in that cell, and its energies at those charges are given the same changes. Any other charge takes the change of the nearest one that was repeated.", "As the Fermi level rises through the gap, the defect's charge goes from 0 to −1. (0/−1) is shallow: no deeper state of its hole was found, and a hydrogen-like model with a calculated band mass of 0.22 free-electron masses binds it by under 0.01 eV. No positive state was found to be stable in the gap (though the crossing (+1/−1) lies only 0.49 eV inside the valence band).", "Counting from the valence-band top, the study from r²SCAN+rVV10's energies, in HSE06's gap of 0.8 eV, has (0/−1) shallow, under 0.01 eV from the valence-band top by a hydrogen-like model.", "At a charge of −1, it has 6 Te at 3.13 to 3.32 Å, where Bi had 6 Te at 3.06 to 3.26 Å.", "The defect's own relaxation in DD-RSH-CAM gained 0.02 eV at +3, 0.01 eV at +2, 0.02 eV at +1, 0.00 eV at 0 and 0.00 eV at −1.", "A shallow level's depth isn't the hybrid's own, since the model takes the mass and permittivity that the study in r²SCAN used."]}, "run_times": ["HSE06 single point, with a search for lower states, in our DFT code (50 atoms): 195 s on 8 vCPUs (AMD EPYC).", "HSE06 relaxation, with a search for lower states, in our DFT code (50 atoms): 16 s on one H200.", "HSE06 band edges of the host in our DFT code, 2 runs (5 atoms): 8 to 13 s each on 16 vCPUs (AMD EPYC, Intel Xeon).", "HSE06 relaxation of the host's own cell in our DFT code (5 atoms): 56 s on 8 vCPUs (Intel Xeon).", "HSE06 relaxation, with a search for lower states, in our DFT code, 5 runs (50 atoms): 286 to 967 s each on 8 vCPUs (AMD EPYC, Intel Xeon).", "DD-RSH-CAM single point, with a search for lower states, in our DFT code (50 atoms): 228 s on 8 vCPUs (AMD EPYC).", "DD-RSH-CAM relaxation, with a search for lower states, in our DFT code, 6 runs (50 atoms): 136 to 1,637 s each on 8 vCPUs (AMD EPYC, Intel Xeon).", "DD-RSH-CAM band edges of the host in our DFT code (5 atoms): 8 s on 16 vCPUs (AMD EPYC).", "DD-RSH-CAM relaxation of the host's own cell in our DFT code (5 atoms): 15 s on 8 vCPUs (AMD EPYC).", "HSE06 single point of a reference in our DFT code, 2 runs (1 to 2 atoms): 15 to 16 s each on 8 vCPUs (AMD EPYC).", "r²SCAN+rVV10 single point, with a search for lower states, in our DFT code, 2 runs (50 atoms): 40 to 45 s each on 8 vCPUs (AMD EPYC).", "r²SCAN+rVV10 single point of a reference in our DFT code, 2 runs (1 to 2 atoms): 2 to 6 s each on 8 vCPUs (AMD EPYC, Intel Xeon)."]}